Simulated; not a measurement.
{"formula": "Cu3SbS4", "space_group": "I-42m", "property": "core-level shift in X-ray photoemission", "of": {"line": "S 2p", "reference": "2H-TaS₂, in space group 194"}, "method": {"name": "r²SCAN without spin–orbit coupling, with a core electron lifted to the Fermi level on one atom in a supercell of 64 atoms, and the valence electrons relaxed (ΔSCF). Our own script subtracts the reference crystal's result", "program": "VASP 6.6.1", "known_error": "In our tests on 43 lines of metals it missed the measured shifts by 0.3 eV on average, and Pd's and Pt's in intermetallics were about 0.6 too high."}, "notes": ["A positive shift is a higher binding energy than the reference's. The initial-state part is from the level's depth in the ground state, and the screening part is positive where the hole is screened less well than in the reference. Satellites, vibrations and surfaces are left out.", "The level's depth is from the crystal's own cell, and the screening part from two runs of the supercell with the same settings, with the hole and without. There the hole's atom is a species of its own, and the others may have softer PAW files.", "The reference was calculated at its measured structure.", "The remaining notes are on the crystal's structure and ground state.", "r²SCAN puts Cu's and Ag's filled d levels too high, so such a compound's gap is typically 0.6 to 1.1 eV too narrow, and can close."], "structure": {"cell": {"a": 5.371, "c": 10.741}, "sites": [["Cu", "2a", 0, 0, 0], ["Cu", "4d", 0, 0.5, 0.25], ["Sb", "2b", 0, 0, 0.5], ["S", "8i", 0.238, 0.238, 0.1317]], "relaxed_in": "r²SCAN", "starting_structure": "a measured one from the Crystallography Open Database"}, "values": {"binding_energy_from_the_fermi_level_eV": 161.92, "binding_energy_shift_eV": 1.11, "initial_state_part_eV": 1.3, "screening_part_eV": -0.19, "counted_from": "the Fermi level", "reference_counted_from": "the Fermi level"}, "ground_state": {"method": "r²SCAN", "program": "our DFT code", "energy_above_hull_meV_per_atom": 15, "magnetic_order": "none"}, "run_times": {"this_property": ["VASP, r²SCAN ground state with its core levels, 2 runs: 26 s (6 atoms, 900 k-points) and 53 s (8 atoms, 600 k-points) on 16 vCPUs (Intel Xeon).", "VASP, r²SCAN ΔSCF core-level binding energy from a ground state and a core-hole run, 2 runs: 13 min (54 atoms, 48 k-points) and 14 min (64 atoms, 16 k-points) on 16 vCPUs.", "Together these used 7.7 vCPU-hours.", "Its runs, timed or not, include those on its reference."]}}